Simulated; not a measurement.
{"formula": "Ba5GeSb2", "space_group": "Pnma", "property": "Mössbauer parameters", "of": {"nucleus": "121Sb"}, "method": {"name": "r²SCAN+rVV10", "program": "dft", "known_error": "In our tests its isomer shifts missed 16 measured ones by 0.5 mm/s on average, and its quadrupole couplings missed 83 measured ones of various elements, three of them Sb's, by 10% in the median."}, "notes": ["The parameters are for atoms at rest. Velocities are for the γ ray of 37.13 keV. The coupling is eQVzz, for the ground level's tabulated quadrupole moment Q of −543 mb (Stone, IAEA, INDC(NDS)-0833, 2021).", "The isomer shift is against InSb, from the density at the nucleus by a straight line that is fitted to the measured shifts of 16 sites. In our tests that line put InSb itself at +0.47 mm/s, and not at zero. How well it ranks similar crystals hasn't been tested.", "Spin–orbit coupling is left out, which can move the gradients at and beside Sb. In our tests it moved some heavy elements' by next to nothing, and Bi's in Bi₂Se₃ by over half.", "Where the asymmetry is near 1, the signs and Vzz's axis say little.", "The remaining notes are on the crystal's structure and ground state.", "Without spin–orbit coupling, a narrow gap in r²SCAN+rVV10 of a compound of Sb, Te, Hg or Tl can be too wide as well as too narrow."], "structure": {"cell": {"a": 14.012, "b": 10.415, "c": 8.897}, "sites": [["Ba", "4c", 0.0003, 0.25, 0.0561], ["Ba", "4c", 0.2165, 0.25, 0.3283], ["Ba", "4c", 0.2988, 0.25, 0.8497], ["Ba", "8d", 0.0759, 0.0264, 0.6827], ["Ge", "4c", 0.4885, 0.25, 0.0594], ["Sb", "8d", 0.1686, 0.5058, 0.0618]], "relaxed_in": "r²SCAN+rVV10", "starting_structure": "a guess, made by putting other elements into another crystal's structure, and relaxing or resizing it with learned potentials"}, "values": {"sites": {"Sb": {"isomer_shift_mm_per_s": 1.18, "quadrupole_coupling_mm_per_s": -1.93, "Vzz_1e21_V_per_m2": 4.41, "asymmetry": 0.85, "Vzz_axis": "at 86° to its shortest bond (to Ba)"}}}, "ground_state": {"method": "r²SCAN+rVV10", "program": "dft", "energy_above_hull_meV_per_atom": 0, "magnetic_order": "none"}, "notes_on_the_results": {"notes": ["By Löwdin's projections, Sb's valence shell holds 1.54 s and 4.00 p electrons, of which the p orbital along the axis of Vzz holds 1.33 electrons, and the two across it 1.33 each on average. These counts move charge from anions to cations, so they compare only between sites with like neighbours, and to about 0.03 electron. In our tests an imbalance of under 0.2 electron followed the gradient poorly. In a few test crystals an s electron was worth about −19 mm/s of shift, and a p electron +1."]}, "run_times": {"this_property": ["r²SCAN+rVV10 single point with electric field gradients (32 atoms, 36 k-points): 32 s on 16 vCPUs (AMD EPYC).", "r²SCAN+rVV10 single point (32 atoms, 36 k-points): 59 s on 16 vCPUs (AMD EPYC).", "Together these used 24 vCPU-minutes."]}}